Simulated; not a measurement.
{"formula": "Y3Ni3Ga8", "space_group": "C2/m", "property": "plasma frequency and Fermi velocity", "method": {"name": "r²SCAN", "program": "The DFT code and BoltzTraP2 26.3.1", "known_error": "In our tests on 28 metals, its plasma frequencies missed the measured ones by 13% in the median and were mostly too high, most of all in the magnets Fe and FeSn, at 1.7 and 2.6 times the measured."}, "notes": ["BoltzTraP2 interpolated the bands from 1796 irreducible k-points. The sums over the Fermi surface are at 300 K, without spin–orbit coupling. The plasma frequency is Drude's, unscreened. All electrons are taken to have one mean free path λ, which isn't calculated. Correlations that make electrons heavier are left out."], "structure": {"cell": {"a": 15.363, "b": 4.213, "c": 8.885, "beta": 124.74}, "sites": [["Y", "2a", 0, 0, 0], ["Y", "4i", 0.2902, 0, 0.2932], ["Ni", "2c", 0, 0, 0.5], ["Ni", "4i", 0.3491, 0, 0.9955], ["Ga", "4i", 0.1353, 0, 0.427], ["Ga", "4i", 0.154, 0, 0.8779], ["Ga", "4i", 0.3486, 0, 0.7267], ["Ga", "4i", 0.4921, 0, 0.3177]], "relaxed_in": "r²SCAN", "starting_structure": "a calculated one from the Alexandria database"}, "values": {"plasma_frequency_eV": 3.22, "rms_fermi_velocity_1e5_m_per_s": 4.22, "resistivity_times_mean_free_path_1e-16_ohm_m2": 21.6, "lowest_plasma_frequency_eV": 2.41, "highest_plasma_frequency_eV": 4.23, "resistivity_times_mean_free_path_along_best_axis_1e-16_ohm_m2": 12.9, "resistivity_times_mean_free_path_along_worst_axis_1e-16_ohm_m2": 37.0}, "ground_state": {"method": "r²SCAN", "program": "dft", "energy_above_hull_meV_per_atom": 63, "magnetic_order": "none"}, "notes_on_the_results": {"notes": ["The plasma frequency is 4.23 eV along b, 2.73 at 15° from [10−1] and 2.41 at 20° from [101], with a root mean square of 3.22. On their own k-mesh, these sums have 0.38 states per eV and atom at the Fermi level.", "The resistivity times λ is 12.9 × 10⁻¹⁶ Ω m² along b, 29.1 at 10° from [10−1] and 37.0 at 25° from [101], with a harmonic mean of 21.6."]}, "run_times": {"this_property": ["r²SCAN single point with band energies, 8 runs (14 atoms, 225 k-points): from 20 s (bands at 95 k-points) to 72 s (bands at 686 k-points) on 16 vCPUs (Intel Xeon), summing to 6.0 min.", "BoltzTraP2, band interpolation and Boltzmann transport, 4 runs (14 atoms, 6 bands): from 3 s (95 irreducible k-points) to 22 s (1,796 irreducible k-points) on 4 vCPUs (AMD EPYC), summing to 35 s.", "Together these used 99 vCPU-minutes."]}}